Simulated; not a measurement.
{"formula": "Cs3U2O6(PO4)", "space_group": "C2/c", "property": "surface energy and band edges", "of": {"face": "(1 1 -1)", "terminations": ["half a plane of O, with Cs at 0.29 Å, Cs at 0.80 Å, O at 1.07 Å, CsU at 1.43 Å, O at 1.79 Å, Cs at 2.06 Å, Cs at 2.56 Å, 3 O at 2.88 Å and O at 3.17 Å beneath it as cut", "half a plane of O, with O at 0.27 Å, 2 O at 1.09 Å, O at 1.24 Å, O at 1.39 Å, CsU3O2P2 at 1.80 Å, O at 2.21 Å, O at 2.36 Å, 2 O at 2.52 Å, O at 3.34 Å, 3 O at 3.63 Å and Cs at 3.94 Å beneath it as cut"]}, "method": {"name": "r²SCAN on a slab", "program": "dft"}, "notes": ["The cut leaves half of one plane on each side, and a face that ends in a whole plane can have very different values.", "The cut breaks 19.1 Cs–O (3.00 to 3.72 Å) and 2.6 U–O (1.86 to 2.29 Å) bonds per nm², for the two new faces together.", "The slab's two sides differ, so its energy and stress are their means, and any pair of numbers is in the order of the terminations.", "The slab is bare and stoichiometric. A learned potential (PET-OMat) chose its cut.", "The values leave out spin–orbit coupling.", "The remaining notes are on the crystal's structure and ground state.", "Where empty 5f levels set the gap, that in r²SCAN can be far narrower than a hybrid functional's, and we haven't tested it against measurement.", "With spin–orbit coupling a gap in r²SCAN is usually too narrow, so it needn't be nearer the real one than the gap without."], "caution": "Some of these results are doubtful; see the notes after them.", "structure": {"cell": {"a": 13.662, "b": 8.174, "c": 12.469, "beta": 114.49}, "sites": [["Cs", "4a", 0, 0, 0], ["Cs", "8f", 0.2027, 0.2117, 0.3179], ["U", "4b", 0, 0.5, 0], ["U", "4c", 0.25, 0.25, 0], ["P", "4e", 0, 0.737, 0.25], ["O", "8f", 0.0422, 0.3683, 0.676], ["O", "8f", 0.0695, 0.3331, 0.4577], ["O", "8f", 0.0936, 0.1546, 0.8334], ["O", "8f", 0.1477, 0.3606, 0.0708], ["O", "8f", 0.2427, 0.057, 0.0735]], "relaxed_in": "r²SCAN", "starting_structure": "a calculated one from the Materials Project", "slab": {"atoms": 192, "thickness_A": 19.6, "surface_cell": {"a": 12.17, "b": 15.92, "gamma": 93.2}}}, "values": {"mean_surface_energy_J_per_m2": null, "ionisation_energy_eV": null, "electron_affinity_eV": null}, "ground_state": {"method": "r²SCAN", "program": "dft", "energy_above_hull_meV_per_atom": 0, "magnetic_order": "none"}, "notes_on_the_results": {"notes": ["As cut, the slab has an electric field inside, from a polar cut or from charge that passes between its sides, and it wasn't relaxed. Another termination of this face needn't have one. Such a field tilts a slab's levels, and makes its energy depend on its thickness. So its figures are unreliable, and none is given as a value."], "on_the_method": {"known_error": "None applies, since it gives no value."}}, "run_times": {"this_property": ["The learned potential PET-OMat, first guess at the structure, which DFT may not use (32 atoms): 11 s on 4 vCPUs (AMD EPYC).", "The learned potential PET-OMat, screening and relaxations of candidate slabs, 5 runs (at most 128 atoms): from 2.2 min (1 face) to 17 min (13 faces) on 16 vCPUs (Intel Xeon), summing to 36 min.", "r²SCAN single point, 30 runs: from 12 s (32 atoms, 3×3×3 k-mesh) to 6.8 min (96 atoms, 35 k-points, cell with vacuum) on 16 vCPUs (AMD EPYC), summing to 69 min.", "r²SCAN single point, 3 runs (32 atoms, 24 k-points): 29 to 46 s each on 4 vCPUs, summing to 1.8 min.", "r²SCAN single point, 2 runs (192 atoms, 20 k-points, cell with vacuum): 12 to 13 min each on 32 vCPUs (AMD EPYC).", "r²SCAN relaxation in a fixed cell, 4 runs (4 k-points, cell with vacuum): from 60 s (64 atoms, 7 steps) to 7.4 min (192 atoms, 7 steps) on 16 vCPUs (AMD EPYC), summing to 14 min.", "r²SCAN single point with band energies, 2 runs (bands at 14 k-points, cell with vacuum): 2.0 min (96 atoms, 6 k-points) and 9.3 min (192 atoms, 4 k-points) on 16 vCPUs (AMD EPYC).", "r²SCAN single point with band energies, 2 runs (32 atoms, bands at 1 k-point): 17 s (15 k-points) and 20 s (18 k-points) on 4 vCPUs (AMD EPYC).", "HSE06 single point with band energies (32 atoms, 18 k-points, bands at 5 k-points): 3.8 min on 32 vCPUs (AMD EPYC).", "HSE06 single point (64 atoms, 2 k-points, cell with vacuum): 13 min on 16 vCPUs (AMD EPYC).", "HSE06 single point, out of memory (128 atoms, 4 k-points, cell with vacuum): 23 s on 16 vCPUs (AMD EPYC).", "Together these used 54 vCPU-hours.", "These runs were for 8 cuts of its faces together."]}}